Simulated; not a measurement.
{"formula": "Sn2ClF3", "space_group": "P2_13", "property": "electronic permittivity and Born charges", "method": {"name": "HSE06 perturbation theory, with the ions held, on the structure from r²SCAN", "program": "dft", "known_error": "In our tests of HSE06 on 19 crystals without moments, the electronic permittivity was typically 2% from the measured one, and at worst 35% too low."}, "notes": ["The indices and the reflectance, at normal incidence, hold well below the gap and above the vibrations, and the polarisability is by Clausius and Mossotti's relation.", "Tensors have x along a and y in the plane of a and b, and a Born tensor is that of the atom at its site's listed position, with a row for each direction of the field. An element's sites are numbered in the structure's order.", "The structure's stability wasn't tested in HSE06.", "The values leave out spin–orbit coupling.", "The remaining notes are on the crystal's structure and ground state.", "The gap of a halide in r²SCAN is typically 25 to 35% too narrow, by our tests."], "caution": "The crystal's structure or ground state is in some doubt; see the notes after the results.", "structure": {"cell": {"a": 7.828}, "sites": [["Sn", "4a", 0.0994, 0.0994, 0.0994], ["Sn", "4a", 0.4328, 0.4328, 0.4328], ["Cl", "4a", 0.7608, 0.7608, 0.7608], ["F", "12b", 0.1168, 0.1243, 0.3687]], "relaxed_in": "r²SCAN", "starting_structure": "a measured one from the Crystallography Open Database"}, "values": {"electronic_permittivity": 3.63, "refractive_index": 1.91, "principal_refractive_indices": [1.905, 1.905, 1.905], "birefringence": 0.0, "reflectance_below_the_gap": 0.097, "electronic_polarisability_Å3_per_formula_unit": 13.4, "electronic_permittivity_tensor": [[3.63, 0, 0], [0, 3.63, 0], [0, 0, 3.63]], "born_charges_e": [{"site": "Sn1", "mean": 3.17, "tensor": [[3.17, -0.3, -0.3], [-0.3, 3.17, -0.3], [-0.3, -0.3, 3.17]]}, {"site": "Sn2", "mean": 3.29, "tensor": [[3.29, 0.03, -0.19], [-0.19, 3.29, 0.03], [0.03, -0.19, 3.29]]}, {"site": "Cl", "mean": -1.81, "tensor": [[-1.81, 0.24, 0.29], [0.29, -1.81, 0.24], [0.24, 0.29, -1.81]]}, {"site": "F", "mean": -1.55, "tensor": [[-1.21, -0.01, 0.54], [-0.19, -0.69, 0.33], [0.43, -0.06, -2.76]]}]}, "ground_state": {"method": "r²SCAN", "program": "dft", "energy_above_hull_meV_per_atom": 0, "magnetic_order": "none"}, "notes_on_the_results": {"notes": ["The remaining notes are on the crystal's structure and ground state.", "The crystal's relaxation began in space group P2_12_12_1 with 24 atoms in the primitive cell, and ended within 0.03 Å of the higher symmetry of space group P2_13.", "Learned potentials relaxed some other structures of this formula and put them higher, and DFT didn't calculate them, so one may still be lower."]}, "run_times": {"this_property": ["HSE06 single point (24 atoms, 8 k-points): 22 s on 16 vCPUs (AMD EPYC).", "HSE06 DFPT permittivity and Born charges with their ground state (24 atoms, 8 k-points, further k-points of its own for the field's response): 1.8 min on 16 vCPUs (AMD EPYC).", "Together these used 35 vCPU-minutes."]}}